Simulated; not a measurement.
{"material": "amorphous Sc₀.₆Ga₀.₄O₁.₅ on 4H-SiC", "family": "amorphous insulators on GaN and silicon carbide", "design": {"channel": "4H-SiC", "host": "Sc", "guest": "Ga", "share": 0.4, "nitrogen": 0}, "what": "one periodic stack of amorphous Sc₀.₆Ga₀.₄O₁.₅ and 4H-SiC(0001), with two interfaces", "formula": "Ga17Sc25C120H24O75Si120", "method": "Quenched from the melt with the learned potential PET-MAD, and partly relaxed in r²SCAN with the channel's inner planes held. The barriers use this stack's line-up, HSE06 edges for the channel, and dielectric-dependent PBE0 edges for the vibrating glass. The channel is two mirrored halves, whose backs are capped with hydrogen and face each other across a gap.", "check_against_measurements": {"summary": "Barriers for holes were compared with 18 photoemission values from three groups, mostly of simple oxides on GaN. A change of insulator within one group's values was 0.63 eV off, against 1.03 eV for predicting no change, but among the metal oxides alone it was hardly better than predicting no change. Barriers for electrons failed the same check (1.6 eV off, no better than no change), and oxynitrides, the interface's own dipole and the other properties are unchecked.", "properties": {"barrier for holes": {"bar": "missed, with an error in a change of 0.63 eV, where 0.5 was allowed and predicting no change gives 1.03", "least_change_taken_as_resolved": "0.65 eV"}}, "failed": {"barrier for electrons": "an error in a change of 1.63 eV, against a bar of 0.50 and 1.60 for predicting no change"}}, "known_limit": "Against 12 measured cases on GaN and SiC, ten of this method's conduction edges were within about 0.8 eV, as often high as low. MgO's was about 3 eV too low, and that of an oxide of Al and Ti 1.5 eV too high. So a change in the barrier for electrons between insulators was no better than predicting none.", "caveats": ["By our own rule, a cell is partly crystallised if its cations' strongest Bragg peak is over half a perfect crystal's. Glassy ones have 0.15 to 0.4 of it, and some lie between.", "The hybrid's gaps of these glasses can miss those of real films by about 2 eV either way. Silica's is 9.9 eV against a measured 8.9 (Afanas'ev and Stesmans, 2000), and MgO's barriers on GaN are 2.3 eV for holes and 0.1 for electrons, against a measured 1.2 and 2.8 (Supardan and colleagues, 2019)."], "quench_ps": 14.4, "partly_crystallised": false, "strongest_bragg_peak_of_the_cations": 0.339, "barriers_ev": {"electrons": -0.221, "holes": 2.515}, "r2scan_gap_at_one_k_point_ev": 1.955, "largest_force_left_ev_angstrom": 0.047, "structure_from_learned_potential": {"lattice_angstrom": [[9.228, 5.328, 0.0], [-9.228, 5.328, 0.0], [0.0, 0.0, 45.885]], "sites_fractional": [["Si", 0.0032, 0.5041, 0.5981], ["Si", 0.1691, 0.8394, 0.5978], ["Si", 0.0007, 0.0028, 0.5968], ["Si", 0.1664, 0.3351, 0.5965], ["Si", 0.3355, 0.6732, 0.5963], ["Si", 0.3355, 0.1688, 0.5976], ["Si", 0.5035, 0.5017, 0.5959], ["Si", 0.6663, 0.834, 0.5974], ["Si", 0.5032, 0.0028, 0.5963], ["Si", 0.6671, 0.3346, 0.5968], ["Si", 0.8342, 0.671, 0.5979], ["Si", 0.8352, 0.1706, 0.5973], ["C", 0.1679, 0.6712, 0.5838], ["C", 0.3357, 0.0032, 0.5837], ["C", 0.1694, 0.1696, 0.5836], ["C", 0.3353, 0.5037, 0.5839], ["C", 0.5019, 0.8363, 0.5829], ["C", 0.5007, 0.3346, 0.5831], ["C", 0.6674, 0.669, 0.5831], ["C", 0.8327, 0.0019, 0.5839], ["C", 0.6688, 0.1693, 0.5831], ["C", 0.8351, 0.5026, 0.5845], ["C", 0.002, 0.8361, 0.5837], ["C", 0.001, 0.3364, 0.5833], ["Si", 0.1665, 0.6675, 0.5426], ["Si", 0.3334, 0.0004, 0.5425], ["Si", 0.1672, 0.1671, 0.5425], ["Si", 0.3337, 0.5007, 0.5424], ["Si", 0.5004, 0.8338, 0.5421], ["Si", 0.4999, 0.3333, 0.5422], ["Si", 0.6668, 0.6672, 0.5423], ["Si", 0.8329, 0.0002, 0.5426], ["Si", 0.6672, 0.1671, 0.5422], ["Si", 0.8338, 0.5005, 0.5429], ["Si", 0.0003, 0.8335, 0.5426], ["Si", 0.9998, 0.3338, 0.5424], ["C", 0.1667, 0.5, 0.5288], ["C", 0.3333, 0.8333, 0.5288], ["C", 0.1667, 1.0, 0.5288], ["C", 0.3333, 0.3333, 0.5288], ["C", 0.5, 0.6667, 0.5288], ["C", 0.5, 0.1667, 0.5288], ["C", 0.6667, 0.5, 0.5288], ["C", 0.8333, 0.8333, 0.5288], ["C", 0.6667, 1.0, 0.5288], ["C", 0.8333, 0.3333, 0.5288], ["C", 0.0, 0.6667, 0.5288], ["C", 0.0, 0.1667, 0.5288], ["Si", 0.1667, 0.5, 0.4875], ["Si", 0.3333, 0.8333, 0.4875], ["Si", 0.1667, 1.0, 0.4875], ["Si", 0.3333, 0.3333, 0.4875], ["Si", 0.5, 0.6667, 0.4875], ["Si", 0.5, 0.1667, 0.4875], ["Si", 0.6667, 0.5, 0.4875], ["Si", 0.8333, 0.8333, 0.4875], ["Si", 0.6667, 1.0, 0.4875], ["Si", 0.8333, 0.3333, 0.4875], ["Si", 0.0, 0.6667, 0.4875], ["Si", 0.0, 0.1667, 0.4875], ["C", 0.1667, 0.6667, 0.4737], ["C", 0.3333, 0.0, 0.4737], ["C", 0.1667, 0.1667, 0.4737], ["C", 0.3333, 0.5, 0.4737], ["C", 0.5, 0.8333, 0.4737], ["C", 0.5, 0.3333, 0.4737], ["C", 0.6667, 0.6667, 0.4737], ["C", 0.8333, 0.0, 0.4737], ["C", 0.6667, 0.1667, 0.4737], ["C", 0.8333, 0.5, 0.4737], ["C", 0.0, 0.8333, 0.4737], ["C", 0.0, 0.3333, 0.4737], ["Si", 0.1667, 0.6667, 0.4326], ["Si", 0.3333, 0.0, 0.4326], ["Si", 0.1667, 0.1667, 0.4326], ["Si", 0.3333, 0.5, 0.4326], ["Si", 0.5, 0.8333, 0.4326], ["Si", 0.5, 0.3333, 0.4326], ["Si", 0.6667, 0.6667, 0.4326], ["Si", 0.8333, 0.0, 0.4326], ["Si", 0.6667, 0.1667, 0.4326], ["Si", 0.8333, 0.5, 0.4326], ["Si", 0.0, 0.8333, 0.4326], ["Si", 0.0, 0.3333, 0.4326], ["C", 1.0, 0.5, 0.419], ["C", 0.1667, 0.8333, 0.419], ["C", 0.0, 0.0, 0.419], ["C", 0.1667, 0.3333, 0.419], ["C", 0.3333, 0.6667, 0.419], ["C", 0.3333, 0.1667, 0.419], ["C", 0.5, 0.5, 0.419], ["C", 0.6667, 0.8333, 0.419], ["C", 0.5, 1.0, 0.419], ["C", 0.6667, 0.3333, 0.419], ["C", 0.8333, 0.6667, 0.419], ["C", 0.8333, 0.1667, 0.419], ["Si", 1.0, 0.5, 0.3777], ["Si", 0.1667, 0.8333, 0.3777], ["Si", 0.0, 0.0, 0.3777], ["Si", 0.1667, 0.3333, 0.3777], ["Si", 0.3333, 0.6667, 0.3777], ["Si", 0.3333, 0.1667, 0.3777], ["Si", 0.5, 0.5, 0.3777], ["Si", 0.6667, 0.8333, 0.3777], ["Si", 0.5, 1.0, 0.3777], ["Si", 0.6667, 0.3333, 0.3777], ["Si", 0.8333, 0.6667, 0.3777], ["Si", 0.8333, 0.1667, 0.3777], ["C", 0.1667, 0.6667, 0.364], ["C", 0.3333, 0.0, 0.364], ["C", 0.1667, 0.1667, 0.364], ["C", 0.3333, 0.5, 0.364], ["C", 0.5, 0.8333, 0.364], ["C", 0.5, 0.3333, 0.364], ["C", 0.6667, 0.6667, 0.364], ["C", 0.8333, 0.0, 0.364], ["C", 0.6667, 0.1667, 0.364], ["C", 0.8333, 0.5, 0.364], ["C", 0.0, 0.8333, 0.364], ["C", 0.0, 0.3333, 0.364], ["H", 0.1667, 0.6667, 0.3407], ["H", 0.3333, 0.0, 0.3407], ["H", 0.1667, 0.1667, 0.3407], ["H", 0.3333, 0.5, 0.3407], ["H", 0.5, 0.8333, 0.3407], ["H", 0.5, 0.3333, 0.3407], ["H", 0.6667, 0.6667, 0.3407], ["H", 0.8333, 0.0, 0.3407], ["H", 0.6667, 0.1667, 0.3407], ["H", 0.8333, 0.5, 0.3407], ["H", 0.0, 0.8333, 0.3407], ["H", 0.0, 0.3333, 0.3407], ["Si", 0.9964, 0.5041, 0.9972], ["Si", 0.1621, 0.8331, 0.0007], ["Si", 0.9962, 0.0006, 0.9989], ["Si", 0.1623, 0.3341, 0.9996], ["Si", 0.3309, 0.669, 0.999], ["Si", 0.3299, 0.1692, 0.999], ["Si", 0.4954, 0.5005, 0.9992], ["Si", 0.6679, 0.8383, 0.0004], ["Si", 0.4983, 0.0011, 0.0001], ["Si", 0.6656, 0.3334, 0.9977], ["Si", 0.8291, 0.667, 0.9994], ["Si", 0.8287, 0.1682, 0.0014], ["C", 0.1646, 0.6672, 0.013], ["C", 0.3307, 0.0021, 0.0128], ["C", 0.1645, 0.1679, 0.0132], ["C", 0.3299, 0.5008, 0.0131], ["C", 0.498, 0.8346, 0.0136], ["C", 0.4981, 0.3346, 0.012], ["C", 0.6625, 0.6667, 0.0131], ["C", 0.8327, 0.0026, 0.0142], ["C", 0.6624, 0.1676, 0.0141], ["C", 0.8299, 0.4999, 0.0128], ["C", 0.9964, 0.8344, 0.0136], ["C", 0.9977, 0.3372, 0.0128], ["Si", 0.1661, 0.6663, 0.0544], ["Si", 0.3329, 0.0006, 0.0546], ["Si", 0.1664, 0.1668, 0.0545], ["Si", 0.3328, 0.5003, 0.0545], ["Si", 0.4996, 0.8336, 0.0547], ["Si", 0.4999, 0.3337, 0.0542], ["Si", 0.6658, 0.6663, 0.0545], ["Si", 0.8334, 0.0002, 0.055], ["Si", 0.6659, 0.167, 0.0549], ["Si", 0.8328, 0.4996, 0.0541], ["Si", 0.9992, 0.8335, 0.0547], ["Si", 0.9999, 0.3347, 0.0544], ["C", 0.1667, 0.5, 0.0685], ["C", 0.3333, 0.8333, 0.0685], ["C", 0.1667, 1.0, 0.0685], ["C", 0.3333, 0.3333, 0.0685], ["C", 0.5, 0.6667, 0.0685], ["C", 0.5, 0.1667, 0.0685], ["C", 0.6667, 0.5, 0.0685], ["C", 0.8333, 0.8333, 0.0685], ["C", 0.6667, 1.0, 0.0685], ["C", 0.8333, 0.3333, 0.0685], ["C", 0.0, 0.6667, 0.0685], ["C", 0.0, 0.1667, 0.0685], ["Si", 0.1667, 0.5, 0.1097], ["Si", 0.3333, 0.8333, 0.1097], ["Si", 0.1667, 1.0, 0.1097], ["Si", 0.3333, 0.3333, 0.1097], ["Si", 0.5, 0.6667, 0.1097], ["Si", 0.5, 0.1667, 0.1097], ["Si", 0.6667, 0.5, 0.1097], ["Si", 0.8333, 0.8333, 0.1097], ["Si", 0.6667, 1.0, 0.1097], ["Si", 0.8333, 0.3333, 0.1097], ["Si", 0.0, 0.6667, 0.1097], ["Si", 0.0, 0.1667, 0.1097], ["C", 0.1667, 0.6667, 0.1235], ["C", 0.3333, 0.0, 0.1235], ["C", 0.1667, 0.1667, 0.1235], ["C", 0.3333, 0.5, 0.1235], ["C", 0.5, 0.8333, 0.1235], ["C", 0.5, 0.3333, 0.1235], ["C", 0.6667, 0.6667, 0.1235], ["C", 0.8333, 0.0, 0.1235], ["C", 0.6667, 0.1667, 0.1235], ["C", 0.8333, 0.5, 0.1235], ["C", 0.0, 0.8333, 0.1235], ["C", 0.0, 0.3333, 0.1235], ["Si", 0.1667, 0.6667, 0.1646], ["Si", 0.3333, 0.0, 0.1646], ["Si", 0.1667, 0.1667, 0.1646], ["Si", 0.3333, 0.5, 0.1646], ["Si", 0.5, 0.8333, 0.1646], ["Si", 0.5, 0.3333, 0.1646], ["Si", 0.6667, 0.6667, 0.1646], ["Si", 0.8333, 0.0, 0.1646], ["Si", 0.6667, 0.1667, 0.1646], ["Si", 0.8333, 0.5, 0.1646], ["Si", 0.0, 0.8333, 0.1646], ["Si", 0.0, 0.3333, 0.1646], ["C", 1.0, 0.5, 0.1782], ["C", 0.1667, 0.8333, 0.1782], ["C", 0.0, 0.0, 0.1782], ["C", 0.1667, 0.3333, 0.1782], ["C", 0.3333, 0.6667, 0.1782], ["C", 0.3333, 0.1667, 0.1782], ["C", 0.5, 0.5, 0.1782], ["C", 0.6667, 0.8333, 0.1782], ["C", 0.5, 1.0, 0.1782], ["C", 0.6667, 0.3333, 0.1782], ["C", 0.8333, 0.6667, 0.1782], ["C", 0.8333, 0.1667, 0.1782], ["Si", 1.0, 0.5, 0.2195], ["Si", 0.1667, 0.8333, 0.2195], ["Si", 0.0, 0.0, 0.2195], ["Si", 0.1667, 0.3333, 0.2195], ["Si", 0.3333, 0.6667, 0.2195], ["Si", 0.3333, 0.1667, 0.2195], ["Si", 0.5, 0.5, 0.2195], ["Si", 0.6667, 0.8333, 0.2195], ["Si", 0.5, 1.0, 0.2195], ["Si", 0.6667, 0.3333, 0.2195], ["Si", 0.8333, 0.6667, 0.2195], ["Si", 0.8333, 0.1667, 0.2195], ["C", 0.1667, 0.6667, 0.2332], ["C", 0.3333, 0.0, 0.2332], ["C", 0.1667, 0.1667, 0.2332], ["C", 0.3333, 0.5, 0.2332], ["C", 0.5, 0.8333, 0.2332], ["C", 0.5, 0.3333, 0.2332], ["C", 0.6667, 0.6667, 0.2332], ["C", 0.8333, 0.0, 0.2332], ["C", 0.6667, 0.1667, 0.2332], ["C", 0.8333, 0.5, 0.2332], ["C", 0.0, 0.8333, 0.2332], ["C", 0.0, 0.3333, 0.2332], ["H", 0.1667, 0.6667, 0.2566], ["H", 0.3333, 0.0, 0.2566], ["H", 0.1667, 0.1667, 0.2566], ["H", 0.3333, 0.5, 0.2566], ["H", 0.5, 0.8333, 0.2566], ["H", 0.5, 0.3333, 0.2566], ["H", 0.6667, 0.6667, 0.2566], ["H", 0.8333, 0.0, 0.2566], ["H", 0.6667, 0.1667, 0.2566], ["H", 0.8333, 0.5, 0.2566], ["H", 0.0, 0.8333, 0.2566], ["H", 0.0, 0.3333, 0.2566], ["O", 0.8375, 0.1856, 0.6331], ["Sc", 0.4769, 0.9137, 0.7164], ["O", 0.6684, 0.4986, 0.6815], ["O", 0.0034, 0.012, 0.6314], ["O", 0.1288, 0.7058, 0.8004], ["O", 0.8124, 0.1526, 0.9109], ["O", 0.4953, 0.678, 0.6802], ["Ga", 0.5866, 0.0508, 0.8238], ["O", 0.0269, 0.1834, 0.6871], ["Sc", 0.6727, 0.1693, 0.6605], ["O", 0.8559, 0.8526, 0.6885], ["O", 0.8328, 0.6721, 0.9641], ["Ga", 0.955, 0.9148, 0.7732], ["O", 0.3254, 0.5936, 0.8555], ["O", 0.3421, 0.6728, 0.9631], ["O", 0.9989, 0.6744, 0.6915], ["O", 0.8964, 0.7187, 0.9032], ["Ga", 0.5094, 0.6869, 0.9496], ["O", 0.9594, 0.8205, 0.8422], ["Sc", 0.7656, 0.8236, 0.8325], ["Sc", 0.971, 0.1535, 0.9409], ["O", 0.5014, 0.0933, 0.7356], ["O", 0.1658, 0.3444, 0.6321], ["Ga", 0.4592, 0.5869, 0.8777], ["O", 0.1908, 0.3732, 0.7348], ["Sc", 0.3004, 0.0408, 0.7617], ["Sc", 0.3109, 0.3268, 0.9365], ["O", 0.1888, 0.8549, 0.7397], ["Sc", 0.9866, 0.6832, 0.9407], ["O", 0.2706, 0.8716, 0.845], ["O", 0.8732, 0.7361, 0.7526], ["Ga", 0.8158, 0.0241, 0.7308], ["O", 0.6346, 0.8885, 0.7408], ["O", 0.6586, 0.7048, 0.7968], ["O", 0.6295, 0.9915, 0.6838], ["O", 0.8292, 0.1969, 0.7401], ["O", 0.488, 0.8684, 0.8065], ["O", 0.3813, 0.4053, 0.8941], ["O", 0.1833, 0.5167, 0.6801], ["O", 0.3264, 0.1717, 0.9619], ["Sc", 0.3349, 0.5028, 0.6554], ["Sc", 0.1497, 0.6794, 0.6639], ["Ga", 0.5237, 0.355, 0.657], ["O", 0.9966, 0.5239, 0.962], ["O", 0.5123, 0.0004, 0.6322], ["O", 0.7185, 0.006, 0.8451], ["Sc", 0.2865, 0.4057, 0.7822], ["O", 0.8727, 0.9359, 0.8848], ["Ga", 0.1956, 0.2296, 0.7093], ["O", 0.9863, 0.0208, 0.7377], ["O", 0.8212, 0.168, 0.9659], ["O", 0.5603, 0.7049, 0.9111], ["O", 0.7418, 0.183, 0.8006], ["O", 0.8242, 0.6794, 0.6325], ["Ga", 0.3028, 0.0131, 0.6612], ["Sc", 0.835, 0.483, 0.706], ["O", 0.347, 0.1705, 0.6337], ["O", 0.1839, 0.9074, 0.9057], ["Sc", 0.9132, 0.171, 0.8138], ["Ga", 0.8423, 0.0923, 0.8768], ["O", 0.1806, 0.8498, 0.6338], ["Ga", 0.0114, 0.3422, 0.7495], ["O", 0.4798, 0.5019, 0.9624], ["Sc", 0.0138, 0.8371, 0.7159], ["O", 0.3561, 0.3744, 0.6869], ["O", 0.3547, 0.7158, 0.7359], ["O", 0.1298, 0.207, 0.9113], ["O", 0.4948, 0.0055, 0.9639], ["Ga", 0.742, 0.7438, 0.8979], ["O", 0.356, 0.3286, 0.8137], ["Sc", 0.5175, 0.7485, 0.7747], ["O", 0.4791, 0.0961, 0.9106], ["Sc", 0.1974, 0.2628, 0.8708], ["O", 0.5029, 0.4931, 0.6325], ["O", 0.1953, 0.0804, 0.8633], ["O", 0.8357, 0.33, 0.6828], ["Sc", 0.7047, 0.6903, 0.664], ["O", 0.0649, 0.3086, 0.7861], ["O", 0.9913, 0.0087, 0.9636], ["Ga", 0.4922, 0.2734, 0.816], ["O", 0.0194, 0.5118, 0.6337], ["O", 0.3424, 0.6835, 0.6326], ["O", 0.6632, 0.3921, 0.7358], ["O", 0.319, 0.2054, 0.7356], ["O", 0.6516, 0.823, 0.6332], ["Sc", 0.6606, 0.2387, 0.7675], ["O", 0.6506, 0.3201, 0.6323], ["Sc", 0.3002, 0.7113, 0.8259], ["Sc", 0.3199, 0.9971, 0.9407], ["O", 0.654, 0.4031, 0.7937], ["O", 0.3401, 0.8656, 0.6785], ["O", 0.0024, 0.2215, 0.854], ["O", 0.6446, 0.6672, 0.8619], ["O", 0.4638, 0.1252, 0.7892], ["Sc", 0.3758, 0.5561, 0.7174], ["O", 0.4835, 0.5449, 0.753], ["O", 0.9928, 0.5019, 0.7418], ["O", 0.1339, 0.9733, 0.7903], ["O", 0.6637, 0.3186, 0.9623], ["O", 0.8735, 0.9793, 0.7994], ["Sc", 0.6597, 0.1631, 0.9382], ["O", 0.521, 0.1617, 0.8446], ["O", 0.1599, 0.8335, 0.9646], ["O", 0.3043, 0.599, 0.7881], ["O", 0.6684, 0.8395, 0.9648], ["O", 0.4875, 0.1879, 0.6797], ["Ga", 0.5084, 0.8417, 0.6565], ["Sc", 0.353, 0.0355, 0.8742], ["Ga", 0.9954, 0.0134, 0.6695], ["O", 0.1564, 0.3241, 0.9633], ["Ga", 0.1181, 0.8501, 0.8213], ["O", 0.1627, 0.0203, 0.6864], ["Sc", 0.1667, 0.6729, 0.7597], ["Ga", 0.0341, 0.8982, 0.8815], ["Sc", 0.677, 0.5666, 0.7693], ["Sc", 0.0061, 0.3378, 0.6615], ["Ga", 0.4943, 0.2521, 0.7178]]}, "structure_after_r2scan": {"lattice_angstrom": [[9.228, 5.328, 0.0], [-9.228, 5.328, 0.0], [0.0, 0.0, 45.885]], "sites_fractional": [["Si", 0.0025, 0.5002, 0.5984], ["Si", 0.1688, 0.8357, 0.5979], ["Si", 0.0004, 0.9997, 0.597], ["Si", 0.1662, 0.3317, 0.5965], ["Si", 0.3349, 0.6695, 0.5963], ["Si", 0.335, 0.1658, 0.598], ["Si", 0.5046, 0.4995, 0.5963], ["Si", 0.6662, 0.8311, 0.5974], ["Si", 0.5016, 0.0001, 0.5963], ["Si", 0.6664, 0.3322, 0.5976], ["Si", 0.8348, 0.6695, 0.5984], ["Si", 0.8354, 0.1675, 0.5972], ["C", 0.1673, 0.6678, 0.584], ["C", 0.3348, 0.0006, 0.5838], ["C", 0.1688, 0.1666, 0.5838], ["C", 0.3357, 0.5009, 0.5842], ["C", 0.5015, 0.834, 0.5832], ["C", 0.5005, 0.3322, 0.5836], ["C", 0.668, 0.6668, 0.5834], ["C", 0.8327, 0.9992, 0.584], ["C", 0.6683, 0.1671, 0.5836], ["C", 0.8347, 0.5005, 0.5851], ["C", 0.0021, 0.8337, 0.5839], ["C", 0.001, 0.3338, 0.5835], ["Si", 0.1663, 0.6669, 0.5426], ["Si", 0.3332, 0.0001, 0.5425], ["Si", 0.1672, 0.1665, 0.5425], ["Si", 0.3338, 0.5002, 0.5424], ["Si", 0.5003, 0.8335, 0.5421], ["Si", 0.4999, 0.3329, 0.5424], ["Si", 0.667, 0.6667, 0.5424], ["Si", 0.8329, 0.9997, 0.5426], ["Si", 0.6671, 0.1668, 0.5424], ["Si", 0.8336, 0.5001, 0.5431], ["Si", 0.0003, 0.8331, 0.5427], ["Si", 0.9998, 0.3333, 0.5424], ["C", 0.1667, 0.5, 0.5288], ["C", 0.3333, 0.8333, 0.5288], ["C", 0.1667, 1.0, 0.5288], ["C", 0.3333, 0.3333, 0.5288], ["C", 0.5, 0.6667, 0.5288], ["C", 0.5, 0.1667, 0.5288], ["C", 0.6667, 0.5, 0.5288], ["C", 0.8333, 0.8333, 0.5288], ["C", 0.6667, 1.0, 0.5288], ["C", 0.8333, 0.3333, 0.5288], ["C", 0.0, 0.6667, 0.5288], ["C", 0.0, 0.1667, 0.5288], ["Si", 0.1667, 0.5, 0.4875], ["Si", 0.3333, 0.8333, 0.4875], ["Si", 0.1667, 1.0, 0.4875], ["Si", 0.3333, 0.3333, 0.4875], ["Si", 0.5, 0.6667, 0.4875], ["Si", 0.5, 0.1667, 0.4875], ["Si", 0.6667, 0.5, 0.4875], ["Si", 0.8333, 0.8333, 0.4875], ["Si", 0.6667, 1.0, 0.4875], ["Si", 0.8333, 0.3333, 0.4875], ["Si", 0.0, 0.6667, 0.4875], ["Si", 0.0, 0.1667, 0.4875], ["C", 0.1667, 0.6667, 0.4737], ["C", 0.3333, 0.0, 0.4737], ["C", 0.1667, 0.1667, 0.4737], ["C", 0.3333, 0.5, 0.4737], ["C", 0.5, 0.8333, 0.4737], ["C", 0.5, 0.3333, 0.4737], ["C", 0.6667, 0.6667, 0.4737], ["C", 0.8333, 0.0, 0.4737], ["C", 0.6667, 0.1667, 0.4737], ["C", 0.8333, 0.5, 0.4737], ["C", 0.0, 0.8333, 0.4737], ["C", 0.0, 0.3333, 0.4737], ["Si", 0.1667, 0.6667, 0.4326], ["Si", 0.3333, 0.0, 0.4326], ["Si", 0.1667, 0.1667, 0.4326], ["Si", 0.3333, 0.5, 0.4326], ["Si", 0.5, 0.8333, 0.4326], ["Si", 0.5, 0.3333, 0.4326], ["Si", 0.6667, 0.6667, 0.4326], ["Si", 0.8333, 0.0, 0.4326], ["Si", 0.6667, 0.1667, 0.4326], ["Si", 0.8333, 0.5, 0.4326], ["Si", 0.0, 0.8333, 0.4326], ["Si", 0.0, 0.3333, 0.4326], ["C", 1.0, 0.5, 0.419], ["C", 0.1667, 0.8333, 0.419], ["C", 0.0, 0.0, 0.419], ["C", 0.1667, 0.3333, 0.419], ["C", 0.3333, 0.6667, 0.419], ["C", 0.3333, 0.1667, 0.419], ["C", 0.5, 0.5, 0.419], ["C", 0.6667, 0.8333, 0.419], ["C", 0.5, 1.0, 0.419], ["C", 0.6667, 0.3333, 0.419], ["C", 0.8333, 0.6667, 0.419], ["C", 0.8333, 0.1667, 0.419], ["Si", 1.0, 0.5, 0.3777], ["Si", 0.1667, 0.8333, 0.3777], ["Si", 0.0, 0.0, 0.3777], ["Si", 0.1667, 0.3333, 0.3777], ["Si", 0.3333, 0.6667, 0.3777], ["Si", 0.3333, 0.1667, 0.3777], ["Si", 0.5, 0.5, 0.3777], ["Si", 0.6667, 0.8333, 0.3777], ["Si", 0.5, 1.0, 0.3777], ["Si", 0.6667, 0.3333, 0.3777], ["Si", 0.8333, 0.6667, 0.3777], ["Si", 0.8333, 0.1667, 0.3777], ["C", 0.1667, 0.6667, 0.364], ["C", 0.3333, 0.0, 0.364], ["C", 0.1667, 0.1667, 0.364], ["C", 0.3333, 0.5, 0.364], ["C", 0.5, 0.8333, 0.364], ["C", 0.5, 0.3333, 0.364], ["C", 0.6667, 0.6667, 0.364], ["C", 0.8333, 0.0, 0.364], ["C", 0.6667, 0.1667, 0.364], ["C", 0.8333, 0.5, 0.364], ["C", 0.0, 0.8333, 0.364], ["C", 0.0, 0.3333, 0.364], ["H", 0.1667, 0.6667, 0.3407], ["H", 0.3333, 0.0, 0.3407], ["H", 0.1667, 0.1667, 0.3407], ["H", 0.3333, 0.5, 0.3407], ["H", 0.5, 0.8333, 0.3407], ["H", 0.5, 0.3333, 0.3407], ["H", 0.6667, 0.6667, 0.3407], ["H", 0.8333, 0.0, 0.3407], ["H", 0.6667, 0.1667, 0.3407], ["H", 0.8333, 0.5, 0.3407], ["H", 0.0, 0.8333, 0.3407], ["H", 0.0, 0.3333, 0.3407], ["Si", 0.9978, 0.5014, 0.9981], ["Si", 0.1632, 0.8311, 0.0012], ["Si", 0.9972, 0.9987, 0.9996], ["Si", 0.1636, 0.3319, 0.0], ["Si", 0.3325, 0.6671, 0.9992], ["Si", 0.3307, 0.1661, 0.9996], ["Si", 0.4966, 0.4984, 0.9998], ["Si", 0.6684, 0.8361, 0.0006], ["Si", 0.4998, 0.999, 0.0006], ["Si", 0.6667, 0.3309, 0.998], ["Si", 0.831, 0.6653, 0.9997], ["Si", 0.8301, 0.1661, 0.0016], ["C", 0.166, 0.6656, 0.0132], ["C", 0.3319, 0.0, 0.0132], ["C", 0.1656, 0.166, 0.0135], ["C", 0.3308, 0.499, 0.0133], ["C", 0.4991, 0.8329, 0.0138], ["C", 0.4992, 0.3326, 0.0121], ["C", 0.664, 0.6652, 0.0132], ["C", 0.8331, 0.0005, 0.0143], ["C", 0.6641, 0.1659, 0.0142], ["C", 0.8307, 0.498, 0.013], ["C", 0.9976, 0.8328, 0.0138], ["C", 0.9989, 0.3348, 0.013], ["Si", 0.1664, 0.6659, 0.0545], ["Si", 0.333, 0.0002, 0.0547], ["Si", 0.1665, 0.1664, 0.0546], ["Si", 0.3327, 0.4998, 0.0546], ["Si", 0.4997, 0.8332, 0.0548], ["Si", 0.5002, 0.3334, 0.0542], ["Si", 0.666, 0.666, 0.0546], ["Si", 0.8332, 0.9998, 0.055], ["Si", 0.6662, 0.1667, 0.0549], ["Si", 0.8327, 0.4992, 0.0542], ["Si", 0.9993, 0.8332, 0.0548], ["Si", 1.0, 0.3342, 0.0545], ["C", 0.1667, 0.5, 0.0685], ["C", 0.3333, 0.8333, 0.0685], ["C", 0.1667, 1.0, 0.0685], ["C", 0.3333, 0.3333, 0.0685], ["C", 0.5, 0.6667, 0.0685], ["C", 0.5, 0.1667, 0.0685], ["C", 0.6667, 0.5, 0.0685], ["C", 0.8333, 0.8333, 0.0685], ["C", 0.6667, 1.0, 0.0685], ["C", 0.8333, 0.3333, 0.0685], ["C", 0.0, 0.6667, 0.0685], ["C", 0.0, 0.1667, 0.0685], ["Si", 0.1667, 0.5, 0.1097], ["Si", 0.3333, 0.8333, 0.1097], ["Si", 0.1667, 1.0, 0.1097], ["Si", 0.3333, 0.3333, 0.1097], ["Si", 0.5, 0.6667, 0.1097], ["Si", 0.5, 0.1667, 0.1097], ["Si", 0.6667, 0.5, 0.1097], ["Si", 0.8333, 0.8333, 0.1097], ["Si", 0.6667, 1.0, 0.1097], ["Si", 0.8333, 0.3333, 0.1097], ["Si", 0.0, 0.6667, 0.1097], ["Si", 0.0, 0.1667, 0.1097], ["C", 0.1667, 0.6667, 0.1235], ["C", 0.3333, 0.0, 0.1235], ["C", 0.1667, 0.1667, 0.1235], ["C", 0.3333, 0.5, 0.1235], ["C", 0.5, 0.8333, 0.1235], ["C", 0.5, 0.3333, 0.1235], ["C", 0.6667, 0.6667, 0.1235], ["C", 0.8333, 0.0, 0.1235], ["C", 0.6667, 0.1667, 0.1235], ["C", 0.8333, 0.5, 0.1235], ["C", 0.0, 0.8333, 0.1235], ["C", 0.0, 0.3333, 0.1235], ["Si", 0.1667, 0.6667, 0.1646], ["Si", 0.3333, 0.0, 0.1646], ["Si", 0.1667, 0.1667, 0.1646], ["Si", 0.3333, 0.5, 0.1646], ["Si", 0.5, 0.8333, 0.1646], ["Si", 0.5, 0.3333, 0.1646], ["Si", 0.6667, 0.6667, 0.1646], ["Si", 0.8333, 0.0, 0.1646], ["Si", 0.6667, 0.1667, 0.1646], ["Si", 0.8333, 0.5, 0.1646], ["Si", 0.0, 0.8333, 0.1646], ["Si", 0.0, 0.3333, 0.1646], ["C", 1.0, 0.5, 0.1782], ["C", 0.1667, 0.8333, 0.1782], ["C", 0.0, 0.0, 0.1782], ["C", 0.1667, 0.3333, 0.1782], ["C", 0.3333, 0.6667, 0.1782], ["C", 0.3333, 0.1667, 0.1782], ["C", 0.5, 0.5, 0.1782], ["C", 0.6667, 0.8333, 0.1782], ["C", 0.5, 1.0, 0.1782], ["C", 0.6667, 0.3333, 0.1782], ["C", 0.8333, 0.6667, 0.1782], ["C", 0.8333, 0.1667, 0.1782], ["Si", 1.0, 0.5, 0.2195], ["Si", 0.1667, 0.8333, 0.2195], ["Si", 0.0, 0.0, 0.2195], ["Si", 0.1667, 0.3333, 0.2195], ["Si", 0.3333, 0.6667, 0.2195], ["Si", 0.3333, 0.1667, 0.2195], ["Si", 0.5, 0.5, 0.2195], ["Si", 0.6667, 0.8333, 0.2195], ["Si", 0.5, 1.0, 0.2195], ["Si", 0.6667, 0.3333, 0.2195], ["Si", 0.8333, 0.6667, 0.2195], ["Si", 0.8333, 0.1667, 0.2195], ["C", 0.1667, 0.6667, 0.2332], ["C", 0.3333, 0.0, 0.2332], ["C", 0.1667, 0.1667, 0.2332], ["C", 0.3333, 0.5, 0.2332], ["C", 0.5, 0.8333, 0.2332], ["C", 0.5, 0.3333, 0.2332], ["C", 0.6667, 0.6667, 0.2332], ["C", 0.8333, 0.0, 0.2332], ["C", 0.6667, 0.1667, 0.2332], ["C", 0.8333, 0.5, 0.2332], ["C", 0.0, 0.8333, 0.2332], ["C", 0.0, 0.3333, 0.2332], ["H", 0.1667, 0.6667, 0.2566], ["H", 0.3333, 0.0, 0.2566], ["H", 0.1667, 0.1667, 0.2566], ["H", 0.3333, 0.5, 0.2566], ["H", 0.5, 0.8333, 0.2566], ["H", 0.5, 0.3333, 0.2566], ["H", 0.6667, 0.6667, 0.2566], ["H", 0.8333, 0.0, 0.2566], ["H", 0.6667, 0.1667, 0.2566], ["H", 0.8333, 0.5, 0.2566], ["H", 0.0, 0.8333, 0.2566], ["H", 0.0, 0.3333, 0.2566], ["O", 0.8383, 0.1786, 0.6332], ["Sc", 0.4896, 0.8831, 0.7158], ["O", 0.6711, 0.4953, 0.6823], ["O", 0.0007, 0.0045, 0.6317], ["O", 0.1385, 0.6746, 0.8011], ["O", 0.8158, 0.1385, 0.9103], ["O", 0.4958, 0.6701, 0.681], ["Ga", 0.5999, 0.0225, 0.8237], ["O", 0.0407, 0.1735, 0.6874], ["Sc", 0.6746, 0.1613, 0.6598], ["O", 0.8499, 0.8612, 0.6913], ["O", 0.8387, 0.6697, 0.9644], ["Ga", 0.9662, 0.8889, 0.7737], ["O", 0.3266, 0.5567, 0.8561], ["O", 0.3457, 0.6708, 0.9633], ["O", 0.0012, 0.6619, 0.6915], ["O", 0.9015, 0.7029, 0.9037], ["Ga", 0.5118, 0.6823, 0.9497], ["O", 0.9721, 0.7986, 0.8432], ["Sc", 0.7779, 0.8008, 0.833], ["Sc", 0.974, 0.1491, 0.9413], ["O", 0.5106, 0.0612, 0.7352], ["O", 0.1669, 0.3377, 0.6323], ["Ga", 0.4697, 0.5669, 0.8783], ["O", 0.2068, 0.3513, 0.7338], ["Sc", 0.3107, 0.0148, 0.7624], ["Sc", 0.3164, 0.3209, 0.938], ["O", 0.1962, 0.8269, 0.7409], ["Sc", 0.9922, 0.6755, 0.9415], ["O", 0.2786, 0.8419, 0.8461], ["O", 0.8838, 0.709, 0.7528], ["Ga", 0.8271, 0.9795, 0.7248], ["O", 0.6455, 0.8547, 0.7394], ["O", 0.6703, 0.6765, 0.7972], ["O", 0.6332, 0.9803, 0.6825], ["O", 0.8405, 0.1521, 0.7384], ["O", 0.4999, 0.8381, 0.8075], ["O", 0.3933, 0.3882, 0.8954], ["O", 0.1827, 0.5033, 0.6801], ["O", 0.3278, 0.1647, 0.9625], ["Sc", 0.335, 0.4963, 0.655], ["Sc", 0.1508, 0.6667, 0.6631], ["Ga", 0.5198, 0.3474, 0.6582], ["O", 0.9995, 0.5173, 0.9627], ["O", 0.5042, 0.9953, 0.6326], ["O", 0.7296, 0.9804, 0.8454], ["Sc", 0.2989, 0.3781, 0.7804], ["O", 0.885, 0.9225, 0.8858], ["Ga", 0.2121, 0.2096, 0.7078], ["O", 0.0039, 0.9931, 0.7386], ["O", 0.8242, 0.1649, 0.9659], ["O", 0.5661, 0.6914, 0.9113], ["O", 0.7543, 0.1539, 0.8002], ["O", 0.8283, 0.6806, 0.6334], ["Ga", 0.3135, 0.0023, 0.6597], ["Sc", 0.8347, 0.4704, 0.7051], ["O", 0.3465, 0.1647, 0.6343], ["O", 0.1911, 0.8875, 0.906], ["Sc", 0.9293, 0.1479, 0.8131], ["Ga", 0.8527, 0.077, 0.8769], ["O", 0.1815, 0.8416, 0.6341], ["Ga", 0.0186, 0.3053, 0.7469], ["O", 0.4809, 0.4979, 0.9629], ["Sc", 0.0331, 0.8232, 0.7176], ["O", 0.3649, 0.3616, 0.685], ["O", 0.3636, 0.6889, 0.7372], ["O", 0.1355, 0.2022, 0.912], ["O", 0.4979, 0.0036, 0.9644], ["Ga", 0.7502, 0.7326, 0.8989], ["O", 0.3773, 0.3014, 0.8097], ["Sc", 0.5299, 0.7217, 0.7747], ["O", 0.4827, 0.0856, 0.9107], ["Sc", 0.2068, 0.2503, 0.8724], ["O", 0.508, 0.493, 0.6332], ["O", 0.2071, 0.0669, 0.8652], ["O", 0.8372, 0.3164, 0.6833], ["Sc", 0.7032, 0.6854, 0.6639], ["O", 0.0763, 0.2797, 0.7844], ["O", 0.9932, 0.0065, 0.9643], ["Ga", 0.5111, 0.2451, 0.8145], ["O", 0.0187, 0.5026, 0.6341], ["O", 0.3413, 0.6762, 0.6329], ["O", 0.6707, 0.3624, 0.7354], ["O", 0.3291, 0.1789, 0.7352], ["O", 0.6494, 0.8165, 0.6333], ["Sc", 0.6786, 0.2078, 0.7661], ["O", 0.6498, 0.3161, 0.6333], ["Sc", 0.3092, 0.6804, 0.8263], ["Sc", 0.3241, 0.99, 0.9413], ["O", 0.6746, 0.3741, 0.7929], ["O", 0.3434, 0.8507, 0.6787], ["O", 0.0117, 0.203, 0.8536], ["O", 0.6549, 0.6509, 0.8629], ["O", 0.4804, 0.0953, 0.7881], ["Sc", 0.3911, 0.536, 0.7174], ["O", 0.4957, 0.5196, 0.7529], ["O", 0.9973, 0.4666, 0.7426], ["O", 0.1448, 0.9427, 0.7911], ["O", 0.6646, 0.3126, 0.9626], ["O", 0.8873, 0.9524, 0.8004], ["Sc", 0.6642, 0.1587, 0.9385], ["O", 0.5325, 0.1329, 0.8439], ["O", 0.1616, 0.831, 0.9652], ["O", 0.3174, 0.5706, 0.7889], ["O", 0.6684, 0.8361, 0.965], ["O", 0.4919, 0.1755, 0.6794], ["Ga", 0.5056, 0.835, 0.6554], ["Sc", 0.3607, 0.0146, 0.8744], ["Ga", 0.0035, 0.0024, 0.6695], ["O", 0.1593, 0.3197, 0.9638], ["Ga", 0.1272, 0.8185, 0.822], ["O", 0.1687, 0.0051, 0.6862], ["Sc", 0.1723, 0.6385, 0.7601], ["Ga", 0.0429, 0.8799, 0.882], ["Sc", 0.6875, 0.5379, 0.7697], ["Sc", 0.008, 0.3233, 0.6618], ["Ga", 0.5037, 0.2186, 0.7184]]}, "definitions": "The barrier for holes is the channel's valence edge less the insulator's, and that for electrons is the insulator's conduction edge less the channel's. By our own rule, the glass's valence edge passes over one filled level for every 20 anions, which in oxides usually puts it 0.2 to 0.7 eV under the highest, and with nitrogen can put it further. Its conduction edge passes over up to as many empty levels that are spread over fewer than ten atoms.", "run_times": ["r²SCAN and HSE06 on the channel's crystal (8 atoms): 8 s on 16 vCPUs (Intel Xeon).", "melt, quench and vibrations of the glass with PET-MAD, 6 runs (115 atoms): 1,354 to 2,599 s each on 4 vCPUs (AMD EPYC, Intel Xeon).", "r²SCAN relaxation of the glass in the DFT code, 6 runs (115 atoms): 100 to 635 s each on 16 vCPUs (AMD EPYC, Intel Xeon).", "levels of the glass in the DFT code, once with HSE06 and twice with dielectric-dependent PBE0, 6 runs (115 atoms): 388 to 642 s each on 16 vCPUs (AMD EPYC).", "melt and quench of the insulator on the channel with PET-MAD, 10 runs (285 atoms): 927 to 1,971 s each on 16 vCPUs (AMD EPYC, Intel Xeon).", "r²SCAN relaxation of the stack in the DFT code, 10 runs (381 atoms): 204 to 330 s each on 16 vCPUs (AMD EPYC, Intel Xeon)."]}